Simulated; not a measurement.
{"formula": "Y6CrO12", "space_group": "R-3", "property": "band gap under pressure", "method": {"name": "r²SCAN, from cells of slightly less and more volume with the shape and atoms relaxed, at 0 K", "program": "dft", "known_error": "In our tests of r²SCAN on nine mostly stiff crystals without moments, the gap's dE/d ln V was on average 1.0 eV from the measured one and its dE/dP 7 meV per GPa, though a soft crystal's error per GPa can be many times that."}, "structure": {"cell": {"a": 9.651, "c": 9.282}, "sites": [["Y", "18f", 0.0459, 0.2577, 0.6455], ["Cr", "3a", 0, 0, 0], ["O", "18f", 0.0339, 0.2252, 0.4019], ["O", "18f", 0.041, 0.178, 0.8907]], "relaxed_in": "r²SCAN", "starting_structure": "a guess, made by putting other elements into another crystal's structure, and relaxing or resizing it with learned potentials"}, "values": {"gap_slope_with_pressure_meV_per_GPa": -13.9, "gap_slope_with_log_volume_eV": 2.15, "least_direct_gap_slope_with_log_volume_eV": 1.56, "hydrostatic_bulk_modulus_GPa": 155}, "ground_state": {"method": "r²SCAN", "program": "dft", "energy_above_hull_meV_per_atom": 88, "band_gap_eV": 0.95, "magnetic_order": "none"}, "notes_on_the_results": {"notes": ["With 2% less and more volume (steps of 0.02 in ln V), and the shape and atoms relaxed, the pressure changes by +3.23 and −2.97 GPa, which is a bulk modulus of 155 GPa. Each 1% of volume changes a by 0.32% and c by 0.35%.", "The r²SCAN gap changes by −41 meV when squeezed and by +45 meV when stretched, so dE/d ln V is 2.15 eV and dE/dP is −13.9 meV per GPa.", "The least direct gap changes by −33 meV when squeezed and by +29 meV when stretched, so its dE/d ln V is 1.56 eV and its dE/dP is −10.0 meV per GPa.", "The remaining notes are on the crystal's structure and ground state.", "At its size, the gap in r²SCAN is typically 20 to 40% too narrow, by our tests, and can be under half the real one."]}, "run_times": {"this_property": ["r²SCAN relaxation in a fixed cell, 5 runs (19 atoms, 160 k-points): from 7 s (1 step) to 18 s (5 steps) on 16 vCPUs (AMD EPYC), summing to 66 s.", "r²SCAN single point with band energies, 3 runs (19 atoms, bands at 42 k-points): from 6 s to 9 s (both of those: 100 k-points) on 16 vCPUs (AMD EPYC), summing to 22 s.", "Together these used 23 vCPU-minutes."]}}